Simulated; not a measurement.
{"material": "amorphous Hf₀.₉Si₀.₁O₂ on monolayer WSe₂", "family": "amorphous insulators on monolayer channels", "design": {"channel": "WSe2", "host": "Hf", "guest": "Si", "share": 0.1, "nitrogen": 0}, "what": "one periodic stack of amorphous Hf₀.₉Si₀.₁O₂ and monolayer WSe₂, with two interfaces", "formula": "Hf36W12H8O84Se24Si4", "method": "A stack is periodic, with one perfect trigonal prismatic sheet of 12 formula units between the two faces of a film of the insulator. The film was melted and quenched alone by the learned potential PET-MAD, with every mass set to 25 u, and four hydrogens on each face, which extra anions balance (two H₂O in an oxide). Restraints kept it within 21 Å, the anions apart, and each hydrogen on an anion near its face. That potential, with D3's dispersion, laid the sheet on the film and set the stack's height. Then r²SCAN+rVV10 relaxed its atoms for up to about eight steps at Γ, and r²SCAN at one other k-point lined up the sheet and the film's middle by the potentials at their atoms. The insulator's edges are medians over 6 cells of the glass alone, which PET-MAD quenched and r²SCAN relaxed. They are from PBE0 with 1/ε∞ of exact exchange, in one snapshot of PET-MAD's zero-point and 300 K vibrations. The sheet is cut from the 2H crystal, as r²SCAN+rVV10 relaxes that. Its edges are the free sheet's in HSE06, each moved as spin–orbit coupling moves r²SCAN's. The code is our DFT code, but for the crystal, the spin–orbit shifts and the glass's ε∞, which are VASP's.", "check_against_measurements": {"summary": "This method failed its check, against 20 barriers for holes by photoemission on MoS₂ and WS₂ of one or more layers. A change of insulator was 1.31 eV off (root mean square), where 0.5 was allowed and predicting no change gives 1.28. The values were 1.0 eV off, and the worst, one each of TiO₂ and ZnO, 2.5 eV. Three changes of channel on silica were 0.95 eV off, against 0.57. Six conduction edges by internal photoemission were from 0.4 eV too low to 1.4 eV too high. These figures are from before hydrogen was tethered to the anions in the melt. The channel's gap, which the barrier for electrons subtracts, is unchecked, as are the density, the permittivity and the bonds.", "properties": {}}, "caveats": ["The barriers rest on the dipoles of the film's faces, which the potential and the assumed amount of hydrogen set, and the standard errors leave that out. The potential feels no long-range field, and nothing keeps a film unpolarised. So a stack's barriers are for the film's middle, between faces whose own can differ by 2 eV. An insulator that is grown on a sheet may meet it quite differently, and its screening of the sheet's gap isn't included.", "A stack has a gap if r²SCAN gives it over 0.3 eV at its one k-point. The others are averaged in, and the mean is unsound if they are the majority.", "By our own rule, a cell is partly crystallised if its cations' strongest Bragg peak is over half a perfect crystal's. Glassy ones have 0.15 to 0.4 of it, and some lie between.", "The hybrid's gaps of these glasses can miss those of real films by about 2 eV either way. Silica's is 9.9 eV against a measured 8.9 (Afanas'ev and Stesmans, 2000).", "The quick quench leaves defects in some films, such as molecules of water, or silicon with under four anions."], "this_stack": {"electron_barrier_ev": 1.31, "hole_barrier_ev": 3.407, "r2scan_gap_at_one_k_point_ev": 2.244}, "mean_of_all_stacks": {"electron_barrier_ev": 1.733, "hole_barrier_ev": 2.984, "percent_with_a_gap": 100.0}, "partly_crystallised": false, "strongest_bragg_peak_of_the_cations": 0.269, "closest_pair_across_without_hydrogen": {"atoms": "Se–O", "angstrom": 3.11}, "hydrogens_on_no_anion": 0, "quench_ps": 13.8, "structure_from_learned_potential": {"lattice_angstrom": [[11.424, 0.0, 0.0], [-5.712, 9.894, 0.0], [0.0, 0.0, 25.447]], "sites_fractional": [["W", 0.1785, 0.6667, 0.0587], ["Se", 0.8444, 0.3329, 0.9938], ["Se", 0.8459, 0.3337, 0.1243], ["W", 0.345, 0.0005, 0.0589], ["Se", 0.0119, 0.6665, 0.9933], ["Se", 0.012, 0.6663, 0.1243], ["W", 0.1804, 0.1673, 0.0583], ["Se", 0.8474, 0.8335, 0.995], ["Se", 0.8459, 0.8343, 0.1242], ["W", 0.3452, 0.5001, 0.0589], ["Se", 0.0121, 0.1668, 0.9933], ["Se", 0.014, 0.1681, 0.1228], ["W", 0.5117, 0.8335, 0.0588], ["Se", 0.1791, 0.5004, 0.9931], ["Se", 0.1784, 0.5004, 0.1241], ["W", 0.5119, 0.3337, 0.0589], ["Se", 0.1792, 0.9999, 0.9932], ["Se", 0.1794, 0.0012, 0.1244], ["W", 0.6781, 0.6662, 0.0592], ["Se", 0.3464, 0.3346, 0.993], ["Se", 0.3455, 0.3337, 0.1242], ["W", 0.8456, 0.0009, 0.059], ["Se", 0.512, 0.6667, 0.9939], ["Se", 0.5118, 0.6672, 0.1243], ["W", 0.6784, 0.1673, 0.0593], ["Se", 0.3454, 0.8338, 0.9934], ["Se", 0.3451, 0.8336, 0.1241], ["W", 0.8451, 0.4998, 0.0589], ["Se", 0.5122, 0.1669, 0.9936], ["Se", 0.5115, 0.1671, 0.1244], ["W", 0.0143, 0.8339, 0.0592], ["Se", 0.6787, 0.5006, 0.9935], ["Se", 0.6787, 0.5001, 0.1243], ["W", 0.0123, 0.3346, 0.0585], ["Se", 0.679, 0.001, 0.9942], ["Se", 0.6788, 0.0002, 0.1242], ["O", 0.0276, 0.9843, 0.8766], ["Hf", 0.1083, 0.1365, 0.4784], ["Hf", 0.6744, 0.0661, 0.6106], ["O", 0.4945, 0.0983, 0.627], ["O", 0.8533, 0.7691, 0.4391], ["Hf", 0.5236, 0.8501, 0.5094], ["O", 0.6634, 0.9787, 0.7562], ["O", 0.913, 0.3248, 0.7729], ["O", 0.0823, 0.6149, 0.3619], ["O", 0.0389, 0.4767, 0.6874], ["Hf", 0.776, 0.1198, 0.4776], ["O", 0.0692, 0.9923, 0.653], ["O", 0.8203, 0.4987, 0.7579], ["O", 0.6431, 0.3908, 0.6552], ["O", 0.9128, 0.3608, 0.8691], ["O", 0.0163, 0.8208, 0.3398], ["O", 0.2947, 0.6876, 0.6601], ["O", 0.8491, 0.0967, 0.8406], ["Si", 0.8401, 0.2325, 0.8291], ["O", 0.5636, 0.3637, 0.4352], ["O", 0.1478, 0.4511, 0.6006], ["O", 0.6236, 0.2363, 0.7304], ["Hf", 0.4159, 0.273, 0.369], ["O", 0.3003, 0.1439, 0.5152], ["Hf", 0.8699, 0.1357, 0.31], ["O", 0.8629, 0.1096, 0.2343], ["Hf", 0.1696, 0.7535, 0.5277], ["O", 0.6057, 0.0595, 0.5354], ["O", 0.5958, 0.7093, 0.3812], ["Hf", 0.9982, 0.3722, 0.5339], ["O", 0.3659, 0.9078, 0.5103], ["Hf", 0.8219, 0.3963, 0.6885], ["Hf", 0.334, 0.8987, 0.6629], ["O", 0.3266, 0.5881, 0.3686], ["O", 0.8667, 0.1571, 0.5532], ["O", 0.123, 0.8188, 0.6901], ["Hf", 0.5351, 0.0447, 0.7783], ["O", 0.0985, 0.9868, 0.7637], ["O", 0.1014, 0.6549, 0.6042], ["O", 0.4757, 0.8911, 0.8331], ["O", 0.3724, 0.2527, 0.6164], ["Si", 0.1386, 0.9684, 0.7057], ["O", 0.6047, 0.7402, 0.6977], ["O", 0.1378, 0.2642, 0.8059], ["O", 0.6545, 0.1834, 0.4386], ["O", 0.3745, 0.7133, 0.46], ["Hf", 0.4113, 0.078, 0.5507], ["O", 0.6856, 0.8163, 0.4918], ["O", 0.8153, 0.0279, 0.6468], ["Hf", 0.3321, 0.7112, 0.7871], ["O", 0.678, 0.0428, 0.3285], ["O", 0.5667, 0.291, 0.5352], ["Hf", 0.9509, 0.5191, 0.822], ["O", 0.5022, 0.6938, 0.7978], ["Hf", 0.4649, 0.2382, 0.6762], ["O", 0.6249, 0.8696, 0.5809], ["O", 0.6846, 0.8262, 0.8975], ["Hf", 0.9832, 0.7596, 0.6274], ["O", 0.1239, 0.2012, 0.5717], ["O", 0.4508, 0.1685, 0.8094], ["O", 0.9508, 0.6921, 0.8284], ["O", 0.8927, 0.3164, 0.4659], ["O", 0.3937, 0.6829, 0.5575], ["Si", 0.1443, 0.5648, 0.6394], ["O", 0.9948, 0.7492, 0.5435], ["Hf", 0.4767, 0.554, 0.7336], ["O", 0.7842, 0.2627, 0.6341], ["O", 0.9084, 0.3218, 0.329], ["Hf", 0.7516, 0.868, 0.4107], ["Hf", 0.9789, 0.7096, 0.402], ["O", 0.5355, 0.2034, 0.3484], ["O", 0.721, 0.4342, 0.8539], ["O", 0.431, 0.5165, 0.4482], ["Hf", 0.7916, 0.9268, 0.7139], ["Hf", 0.5555, 0.056, 0.3759], ["Hf", 0.2699, 0.7157, 0.3956], ["O", 0.6372, 0.561, 0.7795], ["O", 0.4571, 0.3571, 0.7364], ["O", 0.3642, 0.8728, 0.744], ["Hf", 0.0766, 0.0141, 0.3498], ["O", 0.377, 0.4387, 0.5452], ["Hf", 0.8242, 0.7705, 0.5195], ["Hf", 0.0102, 0.0688, 0.8112], ["O", 0.1724, 0.2896, 0.683], ["Si", 0.4533, 0.5681, 0.3847], ["O", 0.8465, 0.4303, 0.5369], ["Hf", 0.6474, 0.8728, 0.8292], ["O", 0.4536, 0.4536, 0.3475], ["O", 0.1497, 0.6134, 0.8162], ["O", 0.8065, 0.861, 0.7933], ["O", 0.6252, 0.9521, 0.4357], ["O", 0.3769, 0.8932, 0.3684], ["O", 0.1327, 0.3405, 0.4905], ["O", 0.0948, 0.0065, 0.4245], ["O", 0.8527, 0.8192, 0.6], ["Hf", 0.4902, 0.7288, 0.6309], ["O", 0.8419, 0.5182, 0.4126], ["O", 0.265, 0.1321, 0.3294], ["Hf", 0.9625, 0.0375, 0.5968], ["O", 0.1415, 0.7602, 0.4477], ["Hf", 0.8334, 0.7004, 0.7741], ["O", 0.9068, 0.0761, 0.4466], ["O", 0.2522, 0.9135, 0.5929], ["O", 0.6934, 0.5728, 0.5374], ["Hf", 0.0953, 0.3313, 0.7421], ["O", 0.3071, 0.0526, 0.701], ["O", 0.4225, 0.5281, 0.6543], ["Hf", 0.7129, 0.4453, 0.5809], ["Hf", 0.2692, 0.35, 0.615], ["Hf", 0.3017, 0.5331, 0.5003], ["O", 0.9769, 0.9761, 0.5246], ["O", 0.5186, 0.9115, 0.6577], ["O", 0.872, 0.788, 0.7045], ["O", 0.8703, 0.9692, 0.3478], ["O", 0.8663, 0.5626, 0.6407], ["O", 0.0713, 0.1951, 0.3256], ["O", 0.6794, 0.1812, 0.8263], ["Hf", 0.6107, 0.3652, 0.7862], ["Hf", 0.4341, 0.3441, 0.4908], ["O", 0.2876, 0.5265, 0.7502], ["O", 0.1351, 0.565, 0.5098], ["Hf", 0.7399, 0.3763, 0.4612], ["O", 0.9465, 0.1068, 0.739], ["O", 0.2936, 0.2564, 0.4334], ["H", 0.0349, 0.5208, 0.3505], ["H", 0.9376, 0.1433, 0.2103], ["H", 0.1538, 0.2782, 0.3195], ["H", 0.8351, 0.3401, 0.3315], ["H", 0.7101, 0.3729, 0.882], ["H", 0.3587, 0.1454, 0.8024], ["H", 0.0356, 0.9045, 0.8789], ["H", 0.773, 0.8545, 0.9119]]}, "structure_after_r2scan": {"lattice_angstrom": [[11.424, 0.0, 0.0], [-5.712, 9.894, 0.0], [0.0, 0.0, 25.447]], "sites_fractional": [["W", 0.18, 0.6317, 0.0581], ["Se", 0.8453, 0.2976, 0.9932], ["Se", 0.847, 0.2995, 0.1245], ["W", 0.3465, 0.9653, 0.0583], ["Se", 0.0131, 0.6312, 0.9923], ["Se", 0.0138, 0.6322, 0.1238], ["W", 0.1804, 0.1317, 0.0577], ["Se", 0.8473, 0.7987, 0.9936], ["Se", 0.847, 0.7988, 0.1237], ["W", 0.3462, 0.465, 0.0583], ["Se", 0.0128, 0.1324, 0.9924], ["Se", 0.0144, 0.1321, 0.1231], ["W", 0.5136, 0.7989, 0.0584], ["Se", 0.1796, 0.4649, 0.9924], ["Se", 0.1799, 0.4655, 0.1239], ["W", 0.5131, 0.2985, 0.0585], ["Se", 0.1808, 0.9652, 0.9922], ["Se", 0.1801, 0.9654, 0.1238], ["W", 0.6792, 0.6314, 0.0584], ["Se", 0.3469, 0.2988, 0.9924], ["Se", 0.3461, 0.2982, 0.1238], ["W", 0.846, 0.9659, 0.0584], ["Se", 0.5123, 0.6313, 0.9929], ["Se", 0.5129, 0.6317, 0.1241], ["W", 0.6797, 0.1323, 0.0593], ["Se", 0.3471, 0.7987, 0.9925], ["Se", 0.3464, 0.7984, 0.1238], ["W", 0.8466, 0.4653, 0.0584], ["Se", 0.5139, 0.1322, 0.9929], ["Se", 0.5122, 0.1318, 0.1244], ["W", 0.0146, 0.7988, 0.0582], ["Se", 0.6797, 0.4649, 0.9928], ["Se", 0.6798, 0.4652, 0.1241], ["W", 0.0131, 0.2992, 0.0583], ["Se", 0.6796, 0.9675, 0.9933], ["Se", 0.6798, 0.9651, 0.1246], ["O", 0.0388, 0.9902, 0.8731], ["Hf", 0.1056, 0.1462, 0.4769], ["Hf", 0.6727, 0.0752, 0.6102], ["O", 0.4931, 0.1073, 0.6273], ["O", 0.8521, 0.7813, 0.438], ["Hf", 0.5209, 0.8595, 0.5088], ["O", 0.6652, 0.987, 0.7566], ["O", 0.9168, 0.3337, 0.775], ["O", 0.0787, 0.6241, 0.362], ["O", 0.0373, 0.4875, 0.6866], ["Hf", 0.7736, 0.1287, 0.4774], ["O", 0.0674, 0.0013, 0.6522], ["O", 0.8224, 0.507, 0.7573], ["O", 0.6411, 0.4003, 0.6539], ["O", 0.9137, 0.3697, 0.8707], ["O", 0.0175, 0.8326, 0.3391], ["O", 0.2935, 0.6972, 0.6594], ["O", 0.8496, 0.1046, 0.8419], ["Si", 0.8421, 0.2417, 0.8307], ["O", 0.5606, 0.3705, 0.4344], ["O", 0.1485, 0.4613, 0.6002], ["O", 0.6245, 0.2465, 0.7294], ["Hf", 0.4115, 0.2816, 0.3678], ["O", 0.2975, 0.1528, 0.5147], ["Hf", 0.8781, 0.1561, 0.3147], ["O", 0.8984, 0.1439, 0.2404], ["Hf", 0.1686, 0.7621, 0.5272], ["O", 0.6051, 0.0697, 0.535], ["O", 0.5928, 0.7189, 0.3813], ["Hf", 0.9951, 0.3805, 0.5343], ["O", 0.365, 0.9189, 0.5108], ["Hf", 0.8211, 0.4085, 0.6866], ["Hf", 0.3336, 0.9081, 0.6632], ["O", 0.3225, 0.5951, 0.3697], ["O", 0.8654, 0.1648, 0.5528], ["O", 0.1218, 0.8274, 0.6895], ["Hf", 0.5369, 0.0525, 0.7791], ["O", 0.094, 0.9933, 0.7626], ["O", 0.0988, 0.6626, 0.6031], ["O", 0.4794, 0.9008, 0.8335], ["O", 0.3701, 0.2587, 0.6165], ["Si", 0.1366, 0.9769, 0.7049], ["O", 0.6058, 0.7507, 0.6967], ["O", 0.1411, 0.2725, 0.8062], ["O", 0.655, 0.1936, 0.4367], ["O", 0.3706, 0.7224, 0.4603], ["Hf", 0.4075, 0.0884, 0.5515], ["O", 0.6873, 0.831, 0.4919], ["O", 0.8136, 0.0379, 0.647], ["Hf", 0.3338, 0.7203, 0.7878], ["O", 0.683, 0.0594, 0.3279], ["O", 0.564, 0.3, 0.5351], ["Hf", 0.9511, 0.5265, 0.8225], ["O", 0.5056, 0.7046, 0.7962], ["Hf", 0.4645, 0.247, 0.6766], ["O", 0.6237, 0.8797, 0.5805], ["O", 0.6806, 0.8101, 0.8937], ["Hf", 0.9827, 0.7705, 0.6265], ["O", 0.1214, 0.2113, 0.5724], ["O", 0.4541, 0.1794, 0.8087], ["O", 0.9541, 0.7015, 0.8271], ["O", 0.8907, 0.3253, 0.4665], ["O", 0.392, 0.6922, 0.5573], ["Si", 0.1432, 0.5745, 0.6389], ["O", 0.9946, 0.7599, 0.5421], ["Hf", 0.4794, 0.565, 0.733], ["O", 0.7843, 0.2734, 0.6327], ["O", 0.9072, 0.3404, 0.3336], ["Hf", 0.7496, 0.8783, 0.41], ["Hf", 0.9796, 0.7231, 0.4015], ["O", 0.5276, 0.2076, 0.3475], ["O", 0.7261, 0.4461, 0.8529], ["O", 0.4292, 0.5255, 0.4481], ["Hf", 0.793, 0.9377, 0.714], ["Hf", 0.5556, 0.0653, 0.3747], ["Hf", 0.2664, 0.7241, 0.3956], ["O", 0.6405, 0.5714, 0.7786], ["O", 0.4582, 0.3673, 0.7359], ["O", 0.3661, 0.881, 0.744], ["Hf", 0.0739, 0.0251, 0.3501], ["O", 0.3748, 0.4467, 0.545], ["Hf", 0.8239, 0.7807, 0.5184], ["Hf", 0.0108, 0.0774, 0.8119], ["O", 0.1734, 0.3002, 0.6834], ["Si", 0.451, 0.5772, 0.3848], ["O", 0.8446, 0.44, 0.5365], ["Hf", 0.6501, 0.8796, 0.8304], ["O", 0.4529, 0.464, 0.3473], ["O", 0.1504, 0.6196, 0.8154], ["O", 0.809, 0.8715, 0.7923], ["O", 0.6226, 0.961, 0.435], ["O", 0.3769, 0.9001, 0.3681], ["O", 0.1301, 0.3486, 0.4905], ["O", 0.0954, 0.0135, 0.4243], ["O", 0.8508, 0.8286, 0.5986], ["Hf", 0.4897, 0.7382, 0.6307], ["O", 0.8405, 0.5324, 0.4143], ["O", 0.2589, 0.1479, 0.3268], ["Hf", 0.9596, 0.0473, 0.5957], ["O", 0.141, 0.771, 0.4476], ["Hf", 0.8369, 0.7112, 0.7736], ["O", 0.9033, 0.0845, 0.4459], ["O", 0.2495, 0.9219, 0.5934], ["O", 0.6924, 0.5817, 0.5346], ["Hf", 0.0973, 0.3403, 0.7435], ["O", 0.3051, 0.0612, 0.7008], ["O", 0.4231, 0.5374, 0.6536], ["Hf", 0.711, 0.4558, 0.5798], ["Hf", 0.2689, 0.3585, 0.6153], ["Hf", 0.2993, 0.5416, 0.5006], ["O", 0.9766, 0.9867, 0.5237], ["O", 0.5181, 0.9208, 0.6574], ["O", 0.8713, 0.7943, 0.7031], ["O", 0.8696, 0.979, 0.3474], ["O", 0.8642, 0.5727, 0.6386], ["O", 0.0677, 0.2156, 0.3466], ["O", 0.6818, 0.1911, 0.8257], ["Hf", 0.6127, 0.3755, 0.7858], ["Hf", 0.4323, 0.353, 0.4901], ["O", 0.2902, 0.5372, 0.7498], ["O", 0.1321, 0.5726, 0.5093], ["Hf", 0.738, 0.3858, 0.4606], ["O", 0.948, 0.1175, 0.7393], ["O", 0.2917, 0.265, 0.4326], ["H", 0.0267, 0.5279, 0.3527], ["H", 0.9639, 0.1753, 0.2126], ["H", 0.1466, 0.3027, 0.3408], ["H", 0.8315, 0.3549, 0.329], ["H", 0.711, 0.3881, 0.8828], ["H", 0.3601, 0.1545, 0.806], ["H", 0.0396, 0.907, 0.8776], ["H", 0.7486, 0.807, 0.9151]]}, "definitions": "The barrier for holes is the channel's valence edge less the insulator's, and that for electrons is the insulator's conduction edge less the channel's. By our own rule, the glass's valence edge passes over one filled level for every 20 anions, which in oxides usually puts it 0.2 to 0.7 eV under the highest, and with nitrogen can put it further. Its conduction edge passes over up to as many empty levels that are spread over fewer than ten atoms.", "run_times": ["r²SCAN and HSE06 on the channel in our DFT code, 2 runs (3 to 12 atoms): 24 to 45 s each on 16 vCPUs (AMD EPYC, Intel Xeon).", "melt, quench and vibrations of the glass with PET-MAD, 6 runs (99 atoms): 1,576 to 2,757 s each on 4 vCPUs (AMD EPYC).", "r²SCAN relaxation of the glass in our DFT code, 6 runs (99 atoms): 158 to 299 s each on 16 vCPUs (AMD EPYC, Intel Xeon).", "levels of the glass in our DFT code, once with HSE06 and twice with dielectric-dependent PBE0, 6 runs (99 atoms): 419 to 753 s each on 16 vCPUs (AMD EPYC, Intel Xeon).", "melt and quench of the film with PET-MAD, 16 runs (132 atoms): 830 to 1,833 s each on 4 vCPUs (AMD EPYC, Intel Xeon).", "relaxation of the sheet on the film with PET-MAD and D3, 16 runs (168 atoms): 453 to 750 s each on 4 vCPUs (AMD EPYC).", "r²SCAN+rVV10 relaxation of the stack in our DFT code, 16 runs (168 atoms): 106 to 596 s each on 16 vCPUs (AMD EPYC, Intel Xeon)."]}